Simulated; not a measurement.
{"formula": "Co1.5Rh0.5MnGe", "space_group": "Fm-3m", "property": "random alloy", "of": {"alloy": "(Co1-xRhx)2MnGe", "x": 0.25}, "method": {"name": "r²SCAN on a special quasirandom cell of 64 atoms, at 0 K and without the entropy of mixing", "program": "The DFT code, and icet 4.0 for the arrangement", "known_error": "We have no test on such alloys, and in our tests on eight alloys of two metals, the mixing energy missed the measured or fitted one by 17 meV per atom on average, and by 48 in Cu–Au."}, "notes": ["In our tests on metals, r²SCAN made strong magnets' moments 14% too large on average, and gave moments to many that have no magnetic order, which can also shift a mixing energy.", "Spin–orbit coupling is left out, though it is strong on Rh, and can change or remove the moments, and with them the order and any gap.", "The distances are means over each shared site's 8 nearest atoms.", "r²SCAN puts the magnetic metals Cr, Fe and Co too low in energy beside many of their compounds, so one that has been made can seem unstable, most of all where that element is among its competing phases. In our tests, the formation energies of CoSb, Co₂P, Zr₂Co, HfCo₂, FeGe, FeSi and Cr₃Si lay about 0.1 to 0.2 eV per atom above measured ones, but those of Pt's alloys with Cr or Fe (CrPt₃, FePt, FePt₃ and Fe₃Pt) lay about as far below."], "values": {"mixing_energy_meV_per_atom": 7.5, "interaction_parameter_eV_per_shared_site": 0.08, "formation_energy_eV_per_atom": -0.343, "net_spin_moment_μB_per_atom": 1.26, "mean_sizes_of_spin_moments_in_atomic_spheres_μB": {"Co": 1.18, "Rh": 0.23, "Mn": 3.34}, "density_g_per_cm3": 9.15, "volume_Å3_per_atom": 12.13, "volume_above_vegards_law_percent": 0.9, "mean_nearest_neighbour_distances_Å": {"Co–Mn": 2.49, "Co–Ge": 2.49, "Rh–Mn": 2.56, "Rh–Ge": 2.55}}, "structure": {"cell": {"a": 5.79}, "sites": [[{"Co": 0.75, "Rh": 0.25}, "8c", 0.25, 0.25, 0.25], ["Mn", "4a", 0, 0, 0], ["Ge", "4b", 0.5, 0.5, 0.5]], "relaxed_in": "r²SCAN", "starting_structure": "one between the relaxed Co2MnGe and Rh2MnGe, both begun in the structure of Co2MnGe, which is a calculated one from the Materials Project"}, "ground_state": {"method": "r²SCAN", "program": "dft", "energy_above_hull_meV_per_atom": 14}, "notes_on_the_results": {"notes": ["By a learned potential, Rh2MnGe would distort in this structure and gain 9 meV per atom. Its energy and volume leave that out, while the alloy's cell was free to distort, so the mixing energy may be too low, and the departure from Vegard's law may be the distortion's.", "Among measured and predicted phases the hull is of Co2MnGe (Fm-3m) and MnCoRhGe (P4/nmm), and lies 6 meV per atom below the end members in this structure, from which the mixing energy is taken.", "The mixing energy takes the end members on the cell's own k-points, and would be 7.6 meV per atom with them on their usual meshes. In our tests on small cells of metals, the k-points left errors of up to 4 meV per atom in the mixing energy.", "The cell's spins were started in the ferromagnetic order that was found for Co2MnGe, but any on Rh as they lie in Rh2MnGe. No other start was tried, so a lower state may exist, and a real alloy's spins may be disordered. The mixing energy is taken from each end member's own lowest state, which for Rh2MnGe is ferromagnetic.", "The structure is the supercell's average, in Co2MnGe's symmetry, and the atoms lie up to 0.13 Å from its sites. A learned potential took the relaxation's first steps, and DFT finished it.", "The formation energy is relative to ferromagnetic fcc Co (lower in r²SCAN than its usual form), fcc Rh, antiferromagnetic δ-Mn (lower in r²SCAN than its usual form) and diamond Ge."]}, "run_times": {"this_property": ["r²SCAN single point, 7 runs (spin-polarised): from 5 s (4 atoms, 6×6×6 k-mesh) to 22 s (8 atoms, 512 k-points, light settings) on 4 vCPUs, summing to 79 s.", "r²SCAN relaxation, 2 runs (spin-polarised): 7 s (4 atoms, 9×9×9 k-mesh, 5 steps) and 19 s (8 atoms, 392 k-points, 8 steps) on 4 vCPUs (AMD EPYC).", "r²SCAN relaxation, 2 runs (spin-polarised): 7 s (8 atoms, 500 k-points, 5 steps) and 8 s (4 atoms, 17×17×17 k-mesh, 4 steps) on 16 vCPUs (AMD EPYC).", "r²SCAN single point, 3 runs (spin-polarised, light settings): from 15 s (4 atoms, 1,024 k-points) to 3.6 min (8 atoms, 512 k-points) on 4 vCPUs (Intel Xeon), summing to 4.5 min.", "r²SCAN single point with band energies (4 atoms, 17×17×17 k-mesh, bands at 145 k-points, spin-polarised): 3 s on one H100 GPU.", "r²SCAN single point with band energies (4 atoms, 17×17×17 k-mesh, bands at 5 k-points, spin-polarised): 8 s on 4 vCPUs (AMD EPYC 9R45).", "The learned potential PET-OMat, first guess at the structure, which DFT may not use (4 atoms): 11 s on 4 vCPUs (AMD EPYC).", "r²SCAN single point, 9 runs (spin-polarised): from 5 s (4 atoms, 1,024 k-points, light settings) to 20 s (8 atoms, 810 k-points) on 4 vCPUs (AMD EPYC), summing to 82 s.", "r²SCAN single point, 3 runs (spin-polarised): from 7 s (16 atoms, 256 k-points, light settings) to 5.5 min (64 atoms, 5×5×5 k-mesh) on 16 vCPUs (AMD EPYC), summing to 5.8 min.", "r²SCAN relaxation (4 atoms, 9×9×9 k-mesh, spin-polarised, 4 steps): 8 s on 4 vCPUs (AMD EPYC).", "r²SCAN relaxation, 4 runs (spin-polarised): from 8 s (8 atoms, 384 k-points, 5 steps) to 9.1 min (64 atoms, 4×4×4 k-mesh, 4 steps) on 16 vCPUs (AMD EPYC), summing to 9.6 min.", "r²SCAN single point with band energies (4 atoms, 16×16×16 k-mesh, bands at 132 k-points, spin-polarised): 15 s on 4 vCPUs (AMD EPYC).", "The learned potential PET-OMat, relaxations of the shaken end members, with the choice of their supercell (64 atoms): 51 s on 4 vCPUs (AMD EPYC).", "icet and the learned potential PET-OMat, search for a special quasirandom structure, and its relaxation to start DFT from (64 atoms): 22 s on 4 vCPUs (AMD EPYC).", "Together these used 4.8 vCPU-hours and 3 s of an H100.", "Its runs, timed or not, include those on its pure end members."]}}